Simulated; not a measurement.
{"material": "A free film of monoclinic (P2₁/c) Hf0.5Zr0.5O2 with (-101) faces, 8 layers of cations thick, at its crystal's own lattice, with 3 × (HF taken up) on each face of the cell", "series": ["A free film of monoclinic (P2₁/c) Hf0.5Zr0.5O2 with (-101) faces, 8 layers of cations thick, at its crystal's own lattice, with both faces ended alike. What changes is the ending.", "A free film of a compound in the phase monoclinic (P2₁/c) with (-101) faces, 8 layers of cations thick, at its crystal's own lattice, with 3 × (HF taken up) on each face of the cell. What changes is the compound.", "A free film of Hf0.5Zr0.5O2 with faces that come from the fluorite cube's {110}, 8 layers of cations thick, at its crystal's own lattice, with 3 × (HF taken up) on each face of the cell. What changes is the phase and its face.", "A free film of monoclinic (P2₁/c) Hf0.5Zr0.5O2 with (-101) faces, 8 layers of cations thick, at its crystal's own lattice, with n × (HF taken up) on each face of the cell. What changes is the number n."], "method": "Plane-wave PAW DFT in VASP 6.6.1, with static nuclei and a 600 eV cutoff, on a neutral periodic film of Zr8Hf8O32F6H6 with 14 Å of vacuum and a dipole correction. It was cut from the crystal's r²SCAN+rVV10 structure (indexed on a cell of 5.107, 5.209 and 5.268 Å at 90.0°, 99.2° and 90.0°), with a face of 5.209 × 6.726 Å at 90.0°. Hf and Zr fill alternate planes, which cross the film. Energies are on a 2×1 k-mesh that is shifted off Γ. Levels are on a 2×2 one with Γ, which can miss a band's edge, and so are HSE06's energies, as differences from r²SCAN+rVV10's. One-shot HSE06 is HSE06's energy and levels on r²SCAN+rVV10's orbitals, without self-consistency. There is no vibrational energy, substrate or electrode. The learned potential PET-MAD, with an electrostatic term of ours, relaxed 811 arrangements of a face on 2 cuts of the crystal, with the inside held, and then 64 whole films. It also relaxed 4 starts made from the forms that like films take at another thickness or strain, in a smaller cell or in a like compound, or from its own with Hf and Zr exchanged. With steps from PET-MAD, r²SCAN+rVV10 relaxed 6 structures, and this is the lowest that keeps the phase. The others ended +0.10, +0.13, +0.14, +0.14 and +0.20 eV from it. No larger cell was searched, and no other phase unless this film or a like one fell into it. Every atom was free, with no symmetry. The other functionals' values are single points on that structure and on its crystal's. By our own marks, a film keeps its phase if at most a twentieth of its middle layers' bonds break, as few are new, and as vectors they lie within 0.42 Å of the crystal's on average. A bond that moves by over 1.2 Å counts as broken.", "known_errors": ["We have no measured energy for this sort of ending.", "The crystals' ionisation energies in HSE06, one-shot or self-consistent, against 9 from photoemission on oxides and GaN: 7% off on average (our mark is 10%), and 3 are too large in size; the changes between them are 71% off (mark 50%), and 24 of 27 go the right way. This missed our marks.", "A search with twice the effort, from another seed, found a lower form, by over 0.02 J/m², in 3 of 34 films with an ending or moved ions that keep their phase. The largest gain was 0.09 J/m², or 8% of their mean surface energy.", "The records give the forms so found, but a film with no such start may have missed as much.", "With hydrogen on the faces, the levels depend on which of several nearly tied arrangements is lowest. In 33 of our first 94 watered films with several forms, those within 0.1 eV of each other differed by over 0.5 eV in the vacuum's step, and by up to 1.9 eV, or 30% of an ionisation energy.", "In PBEsol, Quantum ESPRESSO's energies for each area differ from VASP's by 1.1% on average, in 82 of our bare films.", "On average over the 306 of our bare Hf0.5Zr0.5O2 films that had both, one-shot HSE06 differs from self-consistent HSE06 by 0.2% in the energy for each area, +0.05 eV (+0.6%) in the ionisation energy and +0.13 eV (+2.4%) in the gap."], "thickness_at_the_crystal's_density_nm": 1.58, "r²SCAN+rVV10_phase": "Of the 78 bonds that its middle has as cut, it has broken 0, and it has made 0 new. As vectors they lie 0.03 Å from the crystal's. The coordination there is 6.7. So it keeps its phase.", "energies": {"about": "The film's energy over that of its crystal and the gases, for the area of its two faces, so it's their mean. The cell takes up 6 HF, as free molecules at 0 K.", "surface_energy_J_per_m2": {"r²SCAN+rVV10": -0.971, "r²SCAN": -1.057, "PBEsol": -0.971, "LDA": -1.21, "one-shot HSE06": -0.926}, "the_compound's_usual_phase": "monoclinic (P2₁/c)", "the_film's_energy_over_that_phase's_crystal_and_the_gases_meV_per_cation": {"r²SCAN+rVV10": -265.4, "r²SCAN": -289.0, "PBEsol": -265.4, "LDA": -330.7, "one-shot HSE06": -253.0}, "coverage": "8.56 × (HF taken up) per nm²", "energy_of_the_change_from_the_bare_film_eV": {"for": "each (HF taken up)", "r²SCAN+rVV10": -1.966, "r²SCAN": -1.884, "PBEsol": -1.73, "LDA": -2.032, "one-shot HSE06": -1.706, "methods_agree_on_the_sign": "yes"}}, "r²SCAN+rVV10_stress": {"about": "The film's stress beyond its crystal's, as the mean of its two faces. It's positive where a face would shrink, and x is along the cell's first axis.", "surface_stress_N_per_m": {"xx": 1.77, "yy": -0.24, "xy": 0.0}}, "levels_eV": {"the_top's_vacuum_over_the_bottom's": {"r²SCAN+rVV10": 0.0, "r²SCAN": 0.0, "PBEsol": 0.0, "LDA": 0.0}, "about_the_edges": "Against the vacuum beside each face. The film's own edges are its last filled and first empty levels, wherever in the film they lie. The crystal's edges are those of the bulk, placed by the mean potential at the middle layers' cations, so they leave out surface states and confinement.", "the_film's_own_edges": {"r²SCAN+rVV10": {"top": {"ionisation_energy": 8.07, "electron_affinity": 3.71}, "bottom": {"ionisation_energy": 8.07, "electron_affinity": 3.72}, "gap": 4.36}, "one-shot HSE06": {"top": {"ionisation_energy": 8.81, "electron_affinity": 3.26}, "bottom": {"ionisation_energy": 8.81, "electron_affinity": 3.26}, "gap": 5.55}}, "the_crystal's_edges": {"r²SCAN+rVV10": {"top": {"ionisation_energy": 8.04, "electron_affinity": 3.78}, "bottom": {"ionisation_energy": 8.05, "electron_affinity": 3.78}, "gap": 4.27}, "one-shot HSE06": {"top": {"ionisation_energy": 8.78, "electron_affinity": 3.33}, "bottom": {"ionisation_energy": 8.78, "electron_affinity": 3.33}, "gap": 5.45}}, "change_in_the_crystal's_ionisation_energy_from_the_bare_film_as_the_faces'_mean": {"r²SCAN+rVV10": 1.34, "one-shot HSE06": 1.34, "methods_agree_on_the_sign": "yes"}}, "r²SCAN+rVV10_structure": {"about": "Coordinations are Hoppe's effective ones, with their weighted bond lengths. An anion's charge is Bader's, with its hydrogens'. A face's anions are those down to 1.2 Å under its outer layer of cations.", "space_group_within_0.05_A": "P2_1", "its_cut_leaves_two_like_faces": true, "the_crystal": {"coordination": 6.7, "bond_A": 2.134, "bader_charge_e": 2.66, "anions": ["4 O on 3 cations at 2.09 Å, -1.31 e", "4 O on 4 cations at 2.20 Å, -1.36 e"]}, "layers_of_cations_from_the_top": {"coordination": [6.6, 6.7, 6.7, 6.8, 6.8, 6.7, 6.7, 6.6], "bond_A": [2.105, 2.138, 2.135, 2.134, 2.134, 2.134, 2.138, 2.105], "bader_charge_e": [2.72, 2.67, 2.66, 2.66, 2.66, 2.66, 2.67, 2.72]}, "spacings_between_them_A": [1.965, 2.0, 1.967, 1.979, 1.968, 2.0, 1.965], "their_changes_from_the_crystal's_percent": [-0.3, 1.1, -0.2, 0.1, -0.2, 1.1, -0.3], "each_face's_anions_and_any_foreign_ones_inside": {"top": ["2 F on 1 cation at 2.00 Å, -0.75 e", "1 F on 2 cations at 2.14 Å, -0.75 e", "3 O on 3 cations at 2.10 Å, -1.30 e", "1 OH on 3 cations at 2.25 Å, -0.66 e", "1 OH2 on 1 cation at 2.25 Å, +0.05 e"], "bottom": ["2 F on 1 cation at 2.00 Å, -0.75 e", "1 F on 2 cations at 2.14 Å, -0.75 e", "3 O on 3 cations at 2.10 Å, -1.30 e", "1 OH on 3 cations at 2.25 Å, -0.66 e", "1 OH2 on 1 cation at 2.25 Å, +0.05 e"]}, "cell_A": [[5.209, 0.0, 0.0], [0.0, 6.726, 0.0], [0.0, 0.0, 31.9]], "fractional_positions": {"F": "0.7564 0.1341 0.7799; 0.3262 0.6331 0.7500; 0.8513 0.7915 0.7453; 0.3517 0.7289 0.2547; 0.8267 0.8874 0.2500; 0.2568 0.3864 0.2201", "H": "0.4453 0.0743 0.7766; 0.3133 0.8680 0.7712; 0.6244 0.4476 0.7448; 0.1246 0.0727 0.2552; 0.8139 0.6524 0.2290; 0.9459 0.4461 0.2235", "O": "0.2768 0.0107 0.7728; 0.7457 0.4055 0.7233; 0.2091 0.3148 0.7066; 0.1636 0.8942 0.6890; 0.6686 0.0684 0.6848; 0.7469 0.6446 0.6597; 0.2662 0.5780 0.6498; 0.3405 0.1607 0.6254; 0.8355 0.3214 0.6219; 0.7579 0.9071 0.5968; 0.2411 0.8381 0.5889; 0.1531 0.4178 0.5634; 0.6530 0.5834 0.5603; 0.7398 0.1642 0.5354; 0.2563 0.0939 0.5270; 0.3349 0.6813 0.5019; 0.8350 0.8390 0.4981; 0.7563 0.4264 0.4730; 0.2398 0.3560 0.4646; 0.1529 0.9368 0.4397; 0.6533 0.1025 0.4366; 0.7411 0.6822 0.4112; 0.2580 0.6132 0.4032; 0.3355 0.1989 0.3782; 0.8406 0.3597 0.3746; 0.7664 0.9424 0.3502; 0.2473 0.8757 0.3403; 0.1687 0.4520 0.3152; 0.6638 0.6261 0.3110; 0.7093 0.2055 0.2935; 0.2459 0.1149 0.2767; 0.7774 0.5096 0.2273", "Zr": "0.9631 0.0992 0.7279; 0.4613 0.8726 0.6472; 0.9560 0.6126 0.6009; 0.4561 0.3891 0.5225; 0.9561 0.1311 0.4775; 0.4561 0.9076 0.3991; 0.9614 0.6477 0.3528; 0.4633 0.4211 0.2722", "Hf": "0.0521 0.6042 0.7061; 0.5344 0.3485 0.6636; 0.0384 0.1293 0.5845; 0.5378 0.8722 0.5396; 0.0379 0.6481 0.4605; 0.5385 0.3910 0.4155; 0.0346 0.1718 0.3364; 0.5524 0.9162 0.2939"}}, "notes_on_the_results": {"doubts": ["The bare film that its change counts from lies on another cut of the crystal, so that change includes rearranging the film from one cut to the other."]}, "run_times": ["a crystal's r²SCAN+rVV10 relaxation in VASP, with steps from PET-MAD (12 atoms): 255 s on 16 vCPUs (AMD EPYC).", "a search of the faces with the learned potential PET-MAD, 6 runs (48 to 60 atoms): 167 to 491 s each on 16 vCPUs (AMD EPYC, Intel Xeon).", "a film's r²SCAN+rVV10 relaxation in VASP, with steps from PET-MAD, 12 runs (48 to 60 atoms): 436 to 1,540 s each on 16 vCPUs (AMD EPYC, Intel Xeon).", "relaxations with the learned potential PET-MAD, 4 runs (48 to 60 atoms): 38 to 52 s each on 8 vCPUs (AMD EPYC, Intel Xeon).", "a film's single points in VASP, in r²SCAN+rVV10, r²SCAN, PBEsol and the LDA, with Bader's charges by critic2, 2 runs (48 to 60 atoms): 437 to 974 s each on 16 vCPUs (AMD EPYC, Intel Xeon).", "a film's one-shot HSE06 single point in VASP, after one in r²SCAN+rVV10, 2 runs (48 to 60 atoms): 672 to 1,097 s each on 16 vCPUs (AMD EPYC).", "a crystal's single points in VASP, in r²SCAN+rVV10, r²SCAN, PBEsol and the LDA, with Bader's charges by critic2 (12 atoms): 119 s on 8 vCPUs (Intel Xeon).", "a crystal's one-shot HSE06 single point in VASP, after one in r²SCAN+rVV10, 2 runs (12 atoms): 100 to 210 s each on 8 vCPUs (AMD EPYC, Intel Xeon).", "a crystal's single points in VASP, in r²SCAN+rVV10, r²SCAN, PBEsol and the LDA, with Bader's charges by critic2 (12 atoms): 322 s on 16 vCPUs (AMD EPYC).", "a film's HSE06 single point in VASP, after one in r²SCAN+rVV10 (48 atoms): 4,838 s on 32 vCPUs (Intel Xeon).", "a crystal's HSE06 single point in VASP, after one in r²SCAN+rVV10 (12 atoms): 904 s on 16 vCPUs (AMD EPYC).", "a molecule's r²SCAN+rVV10 relaxation in VASP, and its single points in the other functionals (2 atoms): 496 s on 16 vCPUs (AMD EPYC)."]}